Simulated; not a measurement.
{"formula": "La3ZnGaSe7", "space_group": "P6_3", "property": "relaxed structure and formation energy", "method": {"name": "r²SCAN+rVV10", "program": "dft"}, "notes": ["A learned potential took the relaxation's first steps, and DFT finished it. No distortion of lower symmetry was looked for, except any that an order of spins or orbitals brings, so the crystal may be unstable against one.", "The hull is built from a list of measured and predicted phases of these elements, in the same method. Most of those were relaxed by a learned potential and then loosely by DFT, which in a few left the potential's cell as it was.", "A label such as Se1 counts that element's sites, in the structure's order.", "Our list of phases has no other structure of this formula, so none was compared.", "The gap in r²SCAN+rVV10 is typically 20 to 30% too narrow, by our tests."], "structure": {"cell": {"a": 10.616, "c": 6.366}, "sites": [["La", "6c", 0.1458, 0.3744, 0], ["Zn", "2a", 0, 0, 0.4359], ["Ga", "2b", "1/3", "2/3", 0.5872], ["Se", "2b", "1/3", "2/3", 0.2146], ["Se", "6c", 0.0934, 0.5736, 0.7328], ["Se", "6c", 0.1007, 0.2547, 0.4677]], "relaxed_in": "r²SCAN+rVV10", "before_relaxation": {"source": "a guess, made by putting other elements into another crystal's structure, and relaxing or resizing it with learned potentials", "space_group": "P6_3", "cell": {"a": 10.667, "c": 6.395}, "sites": [["La", "6c", 0.1493, 0.3743, 0], ["Zn", "2a", 0, 0, 0.4397], ["Ga", "2b", "1/3", "2/3", 0.5881], ["Se", "2b", "1/3", "2/3", 0.2162], ["Se", "6c", 0.0942, 0.5716, 0.734], ["Se", "6c", 0.103, 0.2547, 0.4648]]}}, "values": {"formation_energy_eV_per_atom": -1.766, "energy_above_hull_meV_per_atom": 0, "cohesive_energy_eV_per_atom": 4.79, "band_gap_eV": 2.01, "gap_is_direct": false, "least_direct_gap_eV": 2.25, "density_g_per_cm3": 5.9, "volume_Å3_per_atom": 25.89, "magnetic_order": "none", "dimensions_of_bonding": 3, "is_polar": true, "nearest_neighbours_Å": {"Ga–Se": 2.37, "Zn–Se": 2.37, "La–Se": 2.98}, "neighbours": {"La": "8 Se at 2.98 to 3.57 Å and 1 Zn at 3.49 Å", "Zn": "3 Se at 2.37 Å [ZnSe₃ trigonal plane]", "Ga": "4 Se (1 at 2.37 and 3 at 2.41 Å) [GaSe₄ tetrahedron, angles 106 to 113°]", "Se1": "1 Ga at 2.37 Å and 3 La at 3.05 Å", "Se2": "1 Ga at 2.41 Å and 3 La (1 at 2.98, 1 at 3.09 and 1 at 3.22 Å)", "Se3": "1 Zn at 2.37 Å and 4 La (3 at 3.06 to 3.18 and 1 at 3.57 Å)"}, "shortest_distances_of_other_pairs_Å": {"Zn–Zn": 3.18, "La–Ga": 3.78}, "lowest_mixture_of_other_formulas": [{"formula": "La2Se3", "space_group": "Pnma", "share_of_atoms": 0.625, "formation_energy_eV_per_atom": -2.356, "structure_is_by_analogy": true}, {"formula": "ZnGa2Se4", "space_group": "I-4", "share_of_atoms": 0.292, "formation_energy_eV_per_atom": -0.76, "structure_is_from": "the Materials Project"}, {"formula": "ZnSe", "space_group": "F-43m", "share_of_atoms": 0.083, "formation_energy_eV_per_atom": -0.828, "structure_is_from": "the Materials Project"}], "energy_above_that_mixture_meV_per_atom": -3}, "notes_on_the_results": {"notes": ["Through its 8 Se, La shares faces with 2 La, edges with 4 La, 1 Zn and 1 Ga, and corners with 6 La, 2 Zn and 2 Ga. Through its 3 Se, Zn shares edges with 3 La, and corners with 6 La. Through its 4 Se, Ga shares edges with 3 La, and corners with 6 La.", "The formation energy is relative to double hcp La, hcp Zn, α-Ga and trigonal Se.", "The relaxed crystal is itself among the listed phases, one built by analogy with a form of La₃CuGaSe₇.", "No moments survive from a start with parallel spins.", "The band gap is indirect, from Γ to a point near k = (0, 0, 0.24). At their nearest, the two edges' k-points lie 0.24 Å⁻¹ apart. The least direct gap lies at a point near k = (0, 0, 0.19). Here k is in the reciprocal axes of the conventional cell."], "on_the_method": {"known_error": "On compounds with a large volume per atom in our tests, it missed measured formation enthalpies by 0.06 eV per atom and volumes by 1.7% on average. Its competing phases and elements may have used any of our builds. Put on one zero, their energies agreed within 0.13 meV per atom in nine of ten, but about one magnetic run in fifty ended in another state."}}, "run_times": {"relaxation_and_ground_state": ["The learned potential PET-MAD, first guess at the structure, which DFT may not use (24 atoms): 17 s on 4 vCPUs (Intel Xeon).", "r²SCAN+rVV10 single point, 2 runs (24 atoms): 17 s (96 k-points) and 21 s (36 k-points, spin-polarised) on 16 vCPUs (AMD EPYC).", "r²SCAN+rVV10 relaxation (24 atoms, 36 k-points, 5 steps): 27 s on 16 vCPUs (AMD EPYC).", "r²SCAN+rVV10 single point with band energies, 3 runs (24 atoms, 36 k-points): from 17 s (bands at 6 k-points) to 48 s (bands at 55 k-points) on 16 vCPUs (AMD EPYC), summing to 1.7 min.", "Together these used 45 vCPU-minutes."]}}